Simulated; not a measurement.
{"formula": "LaRu3Ga2", "space_group": "P6/mmm", "property": "magnetic ground state among collinear orders", "method": {"name": "r²SCAN", "program": "dft", "known_error": "On metals with no moment on V to Ni or in an f shell in our tests, it told rightly whether a magnet has a net moment or is an antiferromagnet in 4 of 7, gave moments to 7 of 18 that have no magnetic order, and made weak magnets' moments several times too large. Its competing phases and elements may have used any of our builds. Put on one zero, their energies agreed within 0.13 meV per atom in nine of ten, but about one magnetic run in fifty ended in another state."}, "notes": ["The moments are spins alone, and a site's is that within a sphere whose radius is about 0.4 of its atom's shortest bond.", "r²SCAN can give a metal moments that are too large, or that the real one lacks, and can choose the wrong order."], "caution": "Some of these results are doubtful; see the notes after them.", "structure": {"cell": {"a": 5.509, "c": 4.028}, "sites": [["La", "1a", 0, 0, 0], ["Ru", "3g", 0.5, 0, 0.5], ["Ga", "2c", "1/3", "2/3", 0]], "relaxed_in": "r²SCAN", "starting_structure": "a calculated one from the Alexandria database"}, "values": {"magnetic_order": "ferromagnetic", "kind_of_order_is_decided_in_this_method": true, "net_moment_μB_per_formula_unit": 2.34, "magnetisation_T": 0.26, "site_moments_μB": {"La": -0.11, "Ru": 0.86}, "spin_polarisation_at_fermi_level_percent": -19, "list_of_orders": [{"order": "parallel spins", "energy_meV_per_magnetic_atom": 0}, {"order": "spins opposed in all of the Ru–Ru pairs at 4.04 Å and none at 4.77 Å", "energy_meV_per_magnetic_atom": 10.8}, {"order": "spins opposed in all of the Ru–Ru pairs at 4.04 Å and all at 4.77 Å (0.6 μB on only 2/3 of the Ru)", "energy_meV_per_magnetic_atom": 48}, {"order": "spins opposed in none of the Ru–Ru pairs at 4.04 Å and all at 4.77 Å (0.6 μB on only 2/3 of the Ru)", "energy_meV_per_magnetic_atom": 52}]}, "ground_state": {"method": "r²SCAN", "program": "dft", "energy_above_hull_meV_per_atom": 59}, "notes_on_the_results": {"notes": ["By their coarse meshes of k-points, the list's energies can be several meV off.", "The polarisation is averaged over about 0.1 eV, and is negative since it favours the minority spin.", "This is the lowest state found from nine collinear starts. The list's distances and energies, per Ru, are from rougher runs with fewer k-points, on the structure relaxed from parallel spins. With the two compared states relaxed and with the full k-points, the best other state lies 10.6 meV per Ru higher. The list leaves out the state without moments, which lies at +64.", "The ground state leaves out spin–orbit coupling, which is strong on Ru, and can change or remove the moments, and with them the order and any gap."]}}